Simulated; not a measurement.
{"formula": "Sr2CaTi3O9", "space_group": "P4/mmm", "property": "phonon spectrum", "method": {"name": "harmonic phonons by finite displacements in r²SCAN", "program": "Our DFT code for the forces and phonopy 4.13 for the interpolation, with our own scripts for the force constants and sums", "known_error": "In our tests of r²SCAN, 11 of 136 crystals with a measured structure had an imaginary mode, and in 7 crystals whose lowest mode was at 20i to 73i cm⁻¹, VASP's lay within 9 cm⁻¹ of it."}, "notes": ["The force constants are from frozen waves at 8 distinct wavevectors, on a superlattice that is at least 11 Å across.", "The LO–TO splitting is from Born charges and ε∞ found by perturbation theory in our DFT code with r²SCAN.", "The optical frequencies at Γ are without the shift of the longitudinal modes.", "The zone's boundary is listed only where a wave doubles the cell.", "The dispersion's lines are in the reciprocal axes of the conventional cell, and run from Γ up to the wave that doubles the primitive cell. A point with * is interpolated, which is least sure for the lowest branches, and can make a real mode imaginary. At ζ = 0 the longitudinal modes have their shift for that direction.", "A negative frequency is an imaginary one.", "The remaining notes are on the crystal's structure and ground state.", "The gap in r²SCAN is typically 20 to 30% too narrow, by our tests."], "caution": "Some of these results are doubtful; see the notes after them.", "values": {"has_imaginary_modes": true, "most_imaginary_frequency_cm-1": -145, "most_imaginary_at": "A", "highest_frequency_cm-1": 868, "optical_frequencies_at_gamma_cm-1": [-115, -115, -90, 66, 66, 77, 77, 130, 130, 138, 138, 143, 143, 146, 146, 153, 159, 167, 167, 182, 221, 221, 225, 251, 254, 256, 271, 287, 287, 303, 303, 518, 524, 528, 528, 532, 532, 548, 553, 553, 758, 821], "highest_longitudinal_frequency_at_gamma_cm-1": 849, "frequencies_at_zone_boundary_cm-1": {"A": [-145, -142, -142, -136, -52, 80, 80, 101, 114, 122, 122, 132, 134, 134, 181, 181, 201, 201, 232, 235, 361, 361, 370, 370, 440, 440, 442, 442, 443, 443, 456, 465, 479, 480, 480, 483, 487, 487, 500, 518, 527, 532, 836, 836, 868], "M": [-144, -137, -119, -119, -52, 85, 85, 90, 90, 97, 114, 122, 125, 125, 128, 133, 133, 264, 264, 319, 319, 369, 388, 411, 411, 411, 411, 447, 448, 461, 461, 468, 468, 468, 468, 491, 491, 492, 504, 511, 530, 533, 825, 847, 868], "R": [-124, 75, 77, 92, 109, 109, 109, 112, 113, 116, 117, 117, 124, 176, 185, 186, 203, 209, 228, 255, 260, 261, 280, 299, 310, 311, 313, 325, 329, 374, 375, 467, 479, 490, 492, 510, 516, 519, 519, 534, 541, 558, 793, 794, 835], "Z": [-106, -106, 35, 35, 74, 74, 89, 89, 102, 113, 114, 114, 115, 115, 152, 152, 156, 156, 163, 163, 180, 189, 198, 226, 226, 232, 244, 263, 263, 274, 276, 320, 320, 476, 482, 521, 521, 542, 542, 548, 550, 550, 754, 767, 849], "X": [-104, 75, 75, 100, 108, 108, 109, 111, 111, 112, 116, 117, 117, 119, 148, 155, 177, 244, 245, 256, 258, 272, 278, 280, 302, 310, 311, 315, 329, 426, 428, 436, 447, 489, 498, 510, 512, 517, 523, 525, 547, 558, 777, 809, 837]}, "dispersion_cm-1": {"(ζ, 0, 0)": {"ζ = 0": [-115, -90, -23, 0, 0, 0, 66, 77, 77, 130, 130, 135, 138, 140, 143, 143, 146, 153, 159, 164, 167, 182, 220, 221, 225, 251, 254, 256, 271, 286, 287, 303, 303, 461, 518, 524, 528, 529, 532, 532, 548, 553, 758, 796, 821], "ζ = 1/4*": [-50, -17, 64, 84, 90, 90, 97, 112, 126, 128, 132, 138, 141, 146, 146, 162, 165, 214, 215, 228, 230, 235, 250, 251, 256, 257, 268, 296, 307, 343, 353, 377, 379, 492, 500, 506, 519, 524, 527, 534, 548, 558, 794, 805, 835], "ζ = 1/2": [-104, 75, 75, 100, 108, 108, 109, 111, 111, 112, 116, 117, 117, 119, 148, 155, 177, 244, 245, 256, 258, 272, 278, 280, 302, 310, 311, 315, 329, 426, 428, 436, 447, 489, 498, 510, 512, 517, 523, 525, 547, 558, 777, 809, 837]}, "(ζ, ζ, 0)": {"ζ = 0": [-115, -90, -23, 0, 0, 0, 66, 77, 77, 130, 130, 135, 138, 140, 143, 143, 146, 153, 159, 164, 167, 182, 220, 221, 225, 251, 254, 256, 271, 286, 287, 303, 303, 461, 518, 524, 528, 529, 532, 532, 548, 553, 758, 796, 821], "ζ = 1/4": [-25, 54, 75, 85, 99, 99, 102, 111, 113, 114, 125, 127, 128, 136, 158, 162, 167, 209, 229, 235, 280, 306, 309, 312, 313, 340, 353, 354, 360, 389, 393, 394, 397, 488, 494, 495, 513, 523, 525, 530, 551, 555, 813, 826, 854], "ζ = 1/2": [-144, -137, -119, -119, -52, 85, 85, 90, 90, 97, 114, 122, 125, 125, 128, 133, 133, 264, 264, 319, 319, 369, 388, 411, 411, 411, 411, 447, 448, 461, 461, 468, 468, 468, 468, 491, 491, 492, 504, 511, 530, 533, 825, 847, 868]}, "(0, 0, ζ)": {"ζ = 0": [-115, -115, 0, 0, 0, 66, 66, 77, 77, 130, 130, 138, 138, 143, 143, 146, 146, 152, 153, 167, 167, 179, 221, 221, 225, 250, 254, 256, 271, 287, 287, 303, 303, 461, 518, 524, 528, 528, 532, 532, 553, 553, 758, 764, 849], "ζ = 1/4*": [-110, -110, 32, 32, 58, 58, 60, 89, 89, 119, 119, 128, 128, 139, 149, 149, 151, 151, 162, 166, 166, 183, 223, 223, 225, 228, 250, 270, 273, 273, 273, 313, 313, 465, 499, 524, 524, 538, 538, 540, 552, 552, 756, 766, 849], "ζ = 1/2": [-106, -106, 35, 35, 74, 74, 89, 89, 102, 113, 114, 114, 115, 115, 152, 152, 156, 156, 163, 163, 180, 189, 198, 226, 226, 232, 244, 263, 263, 274, 276, 320, 320, 476, 482, 521, 521, 542, 542, 548, 550, 550, 754, 767, 849]}}, "density_of_states": {"bin_width_cm-1": 50, "percent_of_modes": [1, 8, 17, 9, 8, 7, 7, 6, 5, 6, 13, 2, 0, 0, 0, 1, 5, 1], "percent_imaginary": 3.8}, "mean_frequency_cm-1": null, "zero_point_energy_meV_per_atom": null, "vibrational_entropy_J_per_K_mol_atoms": null, "isochoric_heat_capacity_J_per_K_mol_atoms": null}, "structure": {"cell": {"a": 3.889, "c": 11.664}, "sites": [["Sr", "2g", 0, 0, 0.3318], ["Ca", "1a", 0, 0, 0], ["Ti", "1d", 0.5, 0.5, 0.5], ["Ti", "2h", 0.5, 0.5, 0.1638], ["O", "1c", 0.5, 0.5, 0], ["O", "2e", 0, 0.5, 0.5], ["O", "2h", 0.5, 0.5, 0.3321], ["O", "4i", 0, 0.5, 0.1622]], "relaxed_in": "r²SCAN", "starting_structure": "a calculated one from the Materials Project"}, "ground_state": {"method": "r²SCAN", "program": "our DFT code", "energy_above_hull_meV_per_atom": 23, "magnetic_order": "none"}, "notes_on_the_results": {"notes": ["There are imaginary modes at 8 of the 8 wavevectors that were calculated. The lowest calculated mode is 145i cm⁻¹ at A. It has 100% of its kinetic energy on O, and moves the atoms mostly perpendicular to c. O moves furthest. So the crystal would distort at 0 K, unless zero-point motion prevents it. Heat can make such a structure stable, which harmonic phonons can't show.", "The sums over the modes don't count as values, since they need every mode to be real. With every imaginary mode, which is 3.8% of all, taken as a real one of the same size, the sums over the zone give a mean frequency of 315 cm⁻¹, a zero-point energy of 58.6 meV per atom, and at 298 K an entropy of 23.5 and a heat capacity of 20.0 J/(K·mol of atoms). The lowest gap in the spectrum runs from 560 to 754 cm⁻¹.", "The remaining notes are on the crystal's structure and ground state.", "Another structure of this formula, one from the Materials Project in space group Pm, lies 11 meV per atom below the crystal."]}, "run_times": {"this_property": ["Our DFT code, r²SCAN single point (15 atoms, 128 k-points): 27 s on 4 vCPUs (Intel Xeon).", "Our DFT code, r²SCAN single point, 64 runs: from 6 s (15 atoms, 128 k-points) to 2.7 min (60 atoms, 32 k-points) on 16 vCPUs, summing to 44 min.", "Our DFT code, r²SCAN DFPT permittivity and Born charges with their ground state (15 atoms, 100 k-points, further k-points of its own for the field's response): 19 s on 16 vCPUs (Intel Xeon).", "phonopy, phonon spectrum and thermal properties from given force constants (15 atoms): 4 s on 4 vCPUs (Intel Xeon).", "phonopy, phonon density of states from given force constants (15 atoms): 2 s on 4 vCPUs (Intel Xeon).", "phonopy, phonon dispersion from given force constants (15 atoms): 2 s on 4 vCPUs (Intel Xeon).", "Together these used 12 vCPU-hours."]}}